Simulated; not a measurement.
{"formula": "Ni14GeAs", "space_group": "P4/mmm", "property": "plasma frequency and Fermi velocity", "method": {"name": "r²SCAN", "program": "The DFT code and BoltzTraP2 26.3.1", "known_error": "In our tests on 28 metals, its plasma frequencies missed the measured ones by 13% in the median and were mostly too high, most of all in the magnets Fe and FeSn, at 1.7 and 2.6 times the measured."}, "notes": ["BoltzTraP2 interpolated the bands from 10013 irreducible k-points. The sums over the Fermi surface are at 300 K, without spin–orbit coupling. The plasma frequency is Drude's, unscreened. All electrons are taken to have one mean free path λ, which isn't calculated. Correlations that make electrons heavier are left out.", "These are the figures of the magnetic order that is given, and can change much with that order.", "The remaining notes are on the crystal's structure and ground state.", "r²SCAN can give a metal moments that are too large, or that the real one lacks, and can choose the wrong order."], "caution": "The crystal's structure or ground state is in some doubt; see the notes after the results.", "structure": {"cell": {"a": 4.983, "c": 6.996}, "sites": [["Ni", "1a", 0, 0, 0], ["Ni", "1c", 0.5, 0.5, 0], ["Ni", "2e", 0, 0.5, 0.5], ["Ni", "2f", 0, 0.5, 0], ["Ni", "8r", 0.2498, 0.2498, 0.2455], ["Ge", "1b", 0, 0, 0.5], ["As", "1d", 0.5, 0.5, 0.5]], "relaxed_in": "r²SCAN", "starting_structure": "a calculated one from the Alexandria database"}, "values": {"plasma_frequency_eV": 3.5, "rms_fermi_velocity_1e5_m_per_s": 2.25, "resistivity_times_mean_free_path_1e-16_ohm_m2": 11.7, "lowest_plasma_frequency_eV": 3.33, "highest_plasma_frequency_eV": 3.58, "resistivity_times_mean_free_path_along_best_axis_1e-16_ohm_m2": 11.4, "resistivity_times_mean_free_path_along_worst_axis_1e-16_ohm_m2": 12.2, "spin_polarisation_of_current_percent": 38}, "ground_state": {"method": "r²SCAN", "program": "dft", "energy_above_hull_meV_per_atom": 45, "magnetic_order": "ferromagnetic", "kind_of_order_is_decided_in_this_method": false}, "notes_on_the_results": {"notes": ["The plasma frequency is 3.58 eV in the ab plane and 3.33 along c, with a root mean square of 3.50.", "The resistivity times λ is 11.4 × 10⁻¹⁶ Ω m² in the ab plane and 12.2 along c, with a harmonic mean of 11.7.", "The mean plasma frequency is 2.91 eV for the majority spin and 1.94 eV for the minority spin, which add in squares. In these sums the two spins have 0.15 and 0.86 states per eV and atom, with root-mean-square velocities of 4.92 and 1.35 × 10⁵ m/s. With one relaxation time, the current's spin polarisation is 38%, in favour of the majority spin.", "The remaining notes are on the crystal's structure and ground state.", "The magnetic order is undecided, since the lowest states are too close to rank with confidence."]}, "run_times": {"this_property": ["r²SCAN single point with band energies, 68 runs (16 atoms, 1,200 k-points, spin-polarised): from 64 s (bands at 279 k-points) to 4.8 min (bands at 281 k-points) on 16 vCPUs, summing to 2.8 h.", "BoltzTraP2, band interpolation and Boltzmann transport, 4 runs (16 atoms, 26 bands): from 10 s (84 irreducible k-points) to 30 s (1,372 irreducible k-points) on 4 vCPUs (AMD EPYC), summing to 66 s.", "BoltzTraP2, band interpolation and Boltzmann transport, 2 runs (16 atoms, 26 bands): 68 s (3,650 irreducible k-points) and 6.8 min (10,013 irreducible k-points) on 32 vCPUs (AMD EPYC).", "Together these used 49 vCPU-hours."]}}